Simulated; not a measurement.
{"material": "amorphous Sn₇₅Zn₁₁Ge₉In₅ oxide", "family": "amorphous oxide semiconductors", "design": {"base": "Sn", "second": "Zn", "second_percent": 11, "third": "In", "third_percent": 5, "fourth": "Ge", "fourth_percent": 9}, "nominal_atomic_percent": {"Ge": 3.14, "In": 1.75, "O": 65.1, "Sn": 26.18, "Zn": 3.84}, "method": "One cell of this glass, which learned potentials quenched from the melt and DFT then relaxed. One cell's values scatter about the glass's. Springs kept the hot anions from pairing. So fast a quench leaves more disorder than a real glass has, and the composition may really crystallise or unmix. VASP then calculated the cells in r²SCAN+rVV10 at one k-point, without spin. A cell counts as relaxed if no force is over 0.15 eV/Å. A learned potential proposes how the ions follow a strain or a field, and directions in which it slides are pinned. That can leave one cell's modulus a fifth too high. The moduli are Voigt's averages, an upper bound. Neighbours are counted within 1.32 times the cation's usual distance to its three nearest anions, and their means are over the cations. The mean bond length averages each kind of bond's median. The formation energy is from the elements' crystals and molecules, whose runs had their own cutoff and k-meshes, with no correction. The electrons' responses are plain r²SCAN's. The spectrum is of independent electrons on a finer mesh, with the empty bands raised by HSE06's shift. Tauc's line is fitted where α is 30,000 to 200,000 per cm, and no gap is given where it ends well below the cells' lowest transitions. The index is at 633 nm, from ε∞ in a finite field, with that spectrum's dispersion.", "check_against_measurements": {"summary": "Against measurements on dense films and bulk glasses of oxides and oxynitrides, this method's mean error, and its root-mean-square error in a change, were: density 1% low and 5% (45 cases); Young's modulus 18% low and 21% (29 cases); index 1% high and 3% (34 cases); dielectric constant κ 3% low and 37% (76 cases); Tauc gap 13% low and 23% (31 cases, and 1 with no value). Over amorphous materials of all sorts, they were 1% high and 2% for 50 bond lengths, and 1% high and 13% for 53 coordination numbers. No formation energy or thermal conductivity was compared.", "properties": {"density": {"bar": "met", "least_change_taken_as_resolved": "12%"}, "Young's modulus": {"bar": "missed, with an error in a change of 21% (23% among films), against a bar of 11% and 64% for predicting no change", "least_change_taken_as_resolved": "26%"}, "refractive index": {"bar": "missed, with an error in a change of 4.1% among films, against a bar of 3.5% and 19% for predicting no change", "least_change_taken_as_resolved": "7%"}, "dielectric constant κ": {"bar": "missed, with an error in a change of 37% (45% among films), against a bar of 15% and 90% for predicting no change", "least_change_taken_as_resolved": "57%"}, "mean bond length": {"bar": "missed, with an error in a change of 2.7% among films, against a bar of 2% and 22% for predicting no change", "least_change_taken_as_resolved": "4%"}, "mean coordination number": {"bar": "missed, with an error in a change of 13% (15% among films), against a bar of 10% and 69% for predicting no change", "least_change_taken_as_resolved": "17%"}}}, "atoms_in_the_cell": {"Ge": 4, "O": 66, "Sn": 27, "Zn": 4}, "density_g_per_cm3": 6.293, "youngs_modulus_gpa": 125.416, "mean_coordination": 5.657, "mean_bond_length_angstrom": 2.046, "formation_energy_ev_per_atom": -1.714, "bulk_modulus_gpa": 118.471, "shear_modulus_gpa": 47.378, "failures": [], "structure_from_the_learned_potential": {"cubic_cell_side_angstrom": 10.84, "positions_angstrom": {"Ge": [[7.359, 4.886, 2.607], [0.851, 2.819, 0.539], [9.77, 5.301, 0.794], [1.724, 4.798, 4.824]], "O": [[1.101, 7.786, 0.307], [0.162, 4.165, 4.13], [9.987, 6.417, 2.081], [10.671, 6.949, 8.356], [2.56, 3.173, 4.855], [8.246, 9.225, 3.394], [9.897, 7.741, 5.153], [10.337, 10.235, 1.318], [6.015, 9.821, 9.022], [8.398, 4.17, 1.22], [2.913, 0.702, 5.418], [5.603, 4.668, 9.621], [7.674, 8.056, 0.044], [7.066, 4.043, 7.508], [8.195, 10.691, 10.158], [4.384, 0.92, 7.805], [1.309, 2.354, 2.111], [2.107, 7.336, 6.742], [9.791, 3.859, 8.634], [4.844, 6.582, 7.158], [0.942, 9.583, 6.526], [4.132, 2.212, 3.084], [9.484, 10.553, 5.336], [4.619, 2.387, 9.822], [3.476, 5.413, 4.657], [8.611, 8.951, 7.605], [0.43, 4.515, 0.432], [1.651, 1.143, 7.961], [4.548, 9.081, 6.392], [5.473, 7.785, 3.357], [1.416, 4.743, 6.619], [10.532, 9.21, 9.398], [2.666, 10.648, 2.52], [3.009, 8.916, 9.054], [3.175, 8.315, 4.304], [2.087, 2.688, 10.127], [9.097, 5.377, 6.133], [4.958, 7.396, 10.014], [2.622, 5.84, 9.428], [3.679, 3.798, 7.791], [10.148, 2.01, 0.064], [5.908, 5.281, 5.088], [8.93, 5.954, 10.248], [6.037, 3.735, 2.777], [8.596, 4.242, 3.757], [8.129, 2.28, 5.648], [10.619, 2.509, 6.344], [6.882, 10.496, 6.289], [0.424, 1.051, 4.313], [0.596, 9.132, 3.366], [3.293, 8.481, 1.396], [7.167, 1.731, 8.437], [6.69, 1.581, 0.906], [4.317, 0.404, 0.318], [5.19, 2.388, 5.885], [1.022, 6.369, 4.253], [7.81, 6.464, 3.445], [3.828, 4.082, 1.027], [7.364, 6.823, 8.448], [5.98, 9.45, 1.569], [6.514, 6.073, 1.403], [9.059, 1.453, 2.907], [1.507, 0.023, 10.623], [6.834, 7.599, 5.778], [5.298, 10.665, 3.984], [9.63, 0.763, 8.115]], "Sn": [[2.954, 7.48, 10.547], [8.253, 8.972, 5.527], [9.783, 5.984, 4.073], [6.267, 10.617, 0.045], [10.281, 0.137, 10.195], [4.926, 2.453, 1.247], [6.665, 6.198, 10.249], [4.873, 0.208, 5.855], [9.887, 10.487, 3.31], [2.31, 1.456, 3.618], [8.736, 2.689, 7.458], [0.243, 0.552, 6.52], [7.102, 5.816, 6.656], [9.669, 2.627, 4.448], [10.564, 5.228, 7.505], [9.087, 7.816, 9.293], [7.189, 7.945, 2.179], [1.391, 9.422, 1.443], [7.697, 10.652, 8.11], [4.804, 8.386, 8.208], [5.501, 2.805, 7.951], [3.038, 0.832, 9.496], [4.745, 3.717, 4.422], [3.609, 4.18, 9.908], [1.282, 8.204, 5.092], [4.295, 9.406, 2.888], [4.726, 7.192, 5.133]], "Zn": [[8.501, 2.202, 1.226], [2.691, 2.31, 6.742], [1.195, 8.469, 8.14], [3.013, 5.755, 7.403]]}}, "structure_relaxed_by_dft": {"cubic_cell_side_angstrom": 10.83, "positions_angstrom": {"Ge": [[7.356, 4.89, 2.605], [0.854, 2.808, 0.531], [9.773, 5.301, 0.791], [1.73, 4.795, 4.801]], "O": [[1.086, 7.776, 0.297], [0.165, 4.162, 4.113], [9.988, 6.42, 2.083], [10.659, 6.941, 8.331], [2.563, 3.169, 4.85], [8.237, 9.222, 3.388], [9.885, 7.73, 5.157], [10.311, 10.228, 1.32], [6.011, 9.801, 9.008], [8.395, 4.171, 1.218], [2.919, 0.693, 5.41], [5.6, 4.651, 9.657], [7.673, 8.055, 0.047], [7.049, 4.041, 7.519], [8.182, 10.682, 10.155], [4.387, 0.913, 7.802], [1.289, 2.322, 2.106], [2.13, 7.342, 6.735], [9.787, 3.845, 8.65], [4.851, 6.571, 7.146], [0.934, 9.578, 6.527], [4.129, 2.204, 3.079], [9.478, 10.542, 5.337], [4.616, 2.38, 9.82], [3.483, 5.41, 4.621], [8.6, 8.938, 7.6], [0.451, 4.514, 0.439], [1.651, 1.139, 7.947], [4.556, 9.077, 6.378], [5.469, 7.776, 3.353], [1.423, 4.738, 6.607], [10.518, 9.197, 9.395], [2.659, 10.639, 2.514], [3.009, 8.94, 9.053], [3.171, 8.315, 4.297], [2.084, 2.678, 10.099], [9.091, 5.366, 6.14], [4.945, 7.39, 9.996], [2.616, 5.837, 9.418], [3.682, 3.8, 7.786], [10.131, 2.009, 0.059], [5.915, 5.26, 5.078], [8.931, 5.948, 10.229], [6.024, 3.736, 2.759], [8.579, 4.24, 3.77], [8.113, 2.265, 5.651], [10.603, 2.527, 6.342], [6.878, 10.492, 6.279], [0.425, 1.052, 4.323], [0.59, 9.13, 3.365], [3.284, 8.456, 1.403], [7.156, 1.726, 8.437], [6.678, 1.576, 0.905], [4.299, 0.376, 0.3], [5.194, 2.387, 5.879], [1.024, 6.371, 4.255], [7.813, 6.469, 3.439], [3.786, 4.069, 1.041], [7.353, 6.816, 8.433], [5.968, 9.439, 1.559], [6.503, 6.073, 1.401], [9.044, 1.46, 2.912], [1.495, 0.025, 10.615], [6.832, 7.588, 5.762], [5.308, 10.654, 3.966], [9.622, 0.76, 8.108]], "Sn": [[2.946, 7.479, 10.537], [8.246, 8.962, 5.523], [9.778, 5.985, 4.07], [6.253, 10.606, 0.037], [10.261, 0.135, 10.188], [4.923, 2.459, 1.247], [6.655, 6.203, 10.239], [4.879, 0.214, 5.839], [9.87, 10.487, 3.31], [2.306, 1.451, 3.619], [8.723, 2.693, 7.459], [0.239, 0.562, 6.517], [7.094, 5.805, 6.645], [9.652, 2.634, 4.45], [10.566, 5.205, 7.509], [9.079, 7.801, 9.279], [7.182, 7.941, 2.176], [1.38, 9.411, 1.442], [7.691, 10.639, 8.101], [4.793, 8.379, 8.193], [5.493, 2.796, 7.953], [3.032, 0.8, 9.474], [4.751, 3.71, 4.413], [3.599, 4.173, 9.904], [1.284, 8.206, 5.09], [4.287, 9.397, 2.878], [4.718, 7.19, 5.124]], "Zn": [[8.491, 2.204, 1.226], [2.691, 2.314, 6.734], [1.192, 8.472, 8.138], [3.017, 5.745, 7.39]]}}, "run_times": ["melt and quench on the learned potential PET-MAD-S 1.6 (with VASP's single points, to correct its pressure), 6 runs (98 to 101 atoms): 1,954 to 3,960 s each on 16 vCPUs (AMD EPYC, Intel Xeon).", "r²SCAN+rVV10 relaxation in VASP, 6 runs (98 to 101 atoms): 577 to 4,503 s each on 16 vCPUs (AMD EPYC, Intel Xeon).", "r²SCAN response to a field in VASP, 4 runs (98 to 100 atoms): 1,867 to 3,188 s each on 16 vCPUs (AMD EPYC, Intel Xeon).", "r²SCAN+rVV10 force constants in VASP, 4 runs (98 to 100 atoms): 1,188 to 1,855 s each on 16 vCPUs (AMD EPYC, Intel Xeon).", "r²SCAN+rVV10 elastic constants in VASP, 6 runs (98 to 101 atoms): 2,036 to 3,011 s each on 16 vCPUs (AMD EPYC, Intel Xeon).", "HSE06 levels in VASP, 4 runs (98 to 100 atoms): 239 to 502 s each on 16 vCPUs (AMD EPYC, Intel Xeon).", "r²SCAN optical spectrum in VASP, 4 runs (98 to 100 atoms): 1,945 to 2,308 s each on 16 vCPUs (AMD EPYC)."]}